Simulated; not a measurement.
{"formula": "Cs3Pb2CdBr9", "space_group": "P-3m1", "property": "effective masses", "method": {"name": "r²SCAN+rVV10 without spin–orbit coupling or phonons, as the bare bands' conductivity masses, averaged over each edge's carriers at 300 K", "program": "The DFT code and BoltzTraP2 26.3.1", "known_error": "Without spin–orbit coupling, masses in compounds of Tl, Pb, Bi, Po or At can be far off, and in our tests on two lead chalcogenides were about four times the measured ones or more."}, "notes": ["A carrier's mass is the harmonic mean over directions.", "The distance to the next band is the least at one k-point, among the states within 0.1 eV of the edge.", "Spin–orbit coupling on its heavy atoms can change the masses markedly.", "Coordinates of k are in the reciprocal axes of the conventional cell.", "The remaining notes are on the crystal's structure and ground state.", "Without spin–orbit coupling, the gap in r²SCAN+rVV10 of a halide of Tl or Pb is typically about 10% too narrow.", "With spin–orbit coupling a gap in r²SCAN+rVV10 is usually too narrow, so it needn't be nearer the real one than the gap without."], "structure": {"cell": {"a": 8.128, "c": 9.956}, "sites": [["Cs", "1a", 0, 0, 0], ["Cs", "2d", "1/3", "2/3", 0.3372], ["Pb", "2d", "1/3", "2/3", 0.8236], ["Cd", "1b", 0, 0, 0.5], ["Br", "3e", 0.5, 0, 0], ["Br", "6i", 0.1591, 0.8409, 0.6589]], "relaxed_in": "r²SCAN+rVV10", "starting_structure": "a calculated one from the Alexandria database"}, "values": {"electron_mass_mₑ": 0.29, "electron_masses_by_direction_mₑ": {"in the ab plane": 0.29, "along c": 0.28}, "electron_density_of_states_mass_mₑ": 0.32, "effective_density_of_conduction_states_at_300_K_per_cm3": 4.5e+18, "conduction_bottom_at": "Γ", "distance_to_the_next_conduction_band_eV": 1.19, "hole_mass_mₑ": 0.61, "hole_masses_by_direction_mₑ": {"in the ab plane": 0.68, "along c": 0.5}, "hole_density_of_states_mass_mₑ": 2.5, "effective_density_of_valence_states_at_300_K_per_cm3": 1e+20, "valence_top_at": "near k = (0.3, 0, 0.07)", "distance_to_the_next_valence_band_eV": 0.6}, "ground_state": {"method": "r²SCAN+rVV10", "program": "dft", "energy_above_hull_meV_per_atom": 27, "magnetic_order": "none"}, "run_times": {"this_property": ["r²SCAN+rVV10 single point with band energies, 5 runs (15 atoms, 18 k-points): from 13 s (bands at 19 k-points) to 54 s (bands at 320 k-points) on 16 vCPUs (Intel Xeon), summing to 3.0 min.", "r²SCAN+rVV10 single point with band energies (15 atoms, 18 k-points, bands at 1 k-point): 14 s on 4 vCPUs (Intel Xeon).", "BoltzTraP2, band interpolation and Boltzmann transport (15 atoms, 3 bands, 371 irreducible k-points): 2 s on 4 vCPUs (AMD EPYC).", "Together these used 48 vCPU-minutes."]}}